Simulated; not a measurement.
{"formula": "Sr3W2O9", "space_group": "C2/c", "property": "surface energy and band edges", "of": {"face": "(1 0 -2)", "termination": "O, with O at 0.10 Å and O at 0.41 Å beneath it as cut"}, "method": {"name": "r²SCAN on a slab, with HSE06 for the band edges that are marked so", "program": "dft", "known_error": "In our tests on ten faces, ionisation energies were on average 0.4 eV off in HSE06 and 0.8 in r²SCAN, and up to 1.1 and 1.7 too low (MgO), and seven faces' affinities 0.3 and 0.4 eV off on average, and up to 0.9 and 1.2; the surface energy is untested."}, "notes": ["The band edges are the crystal's own, and leave out the face's states in the gap.", "The cut breaks 23.8 Sr–O (2.58 to 3.06 Å) and 3.4 W–O (1.97 Å) bonds per nm², for the two new faces together.", "The slab is bare and stoichiometric. A learned potential (PET-OMat) chose its cut and starting positions, from which r²SCAN relaxed it, with its middle held. A reconstruction may have been missed.", "The values leave out spin–orbit coupling.", "The remaining notes are on the crystal's structure and ground state.", "The measured crystal that matches it was made under high pressure, and may be only metastable at normal pressure.", "In a wide-gap oxide of Ti, V, Nb, Ta, Mo or W, the gap in r²SCAN is typically 0 to 15% below the measured edge of absorption, by our tests."], "caution": "Some of these results are doubtful; see the notes after them.", "structure": {"cell": {"a": 9.666, "b": 5.586, "c": 13.779, "beta": 103.15}, "sites": [["Sr", "4e", 0, 0.2403, 0.25], ["Sr", "8f", 0.1035, 0.2518, 0.5629], ["W", "8f", 0.1988, 0.2594, 0.844], ["O", "4e", 0, 0.7462, 0.25], ["O", "8f", 0.1163, 0.2059, 0.0906], ["O", "8f", 0.1203, 0.4832, 0.9125], ["O", "8f", 0.1579, 0.0071, 0.406], ["O", "8f", 0.2443, 0.4284, 0.2616]], "relaxed_in": "r²SCAN", "starting_structure": "a measured one from the Crystallography Open Database", "slab": {"atoms": 168, "thickness_A": 18.5, "surface_cell": {"a": 5.59, "b": 21.03, "gamma": 90.0}}}, "values": {"surface_energy_J_per_m2": 0.59, "ionisation_energy_eV": 7.0, "electron_affinity_eV": 3.69, "ionisation_energy_hse06_eV": 7.79, "electron_affinity_hse06_eV": 3.47, "gap_at_face_eV": 3.14, "filled_surface_states_above_valence_top_eV": 0.17, "tensile_surface_stress_averaged_over_directions_N_per_m": 0.3, "outer_atoms_move_out_from_slab_middle_A": {"O": 0.22}}, "ground_state": {"method": "r²SCAN", "program": "dft", "energy_above_hull_meV_per_atom": 17, "magnetic_order": "none"}, "notes_on_the_results": {"notes": ["Relaxing moves O atoms by up to 1.1 Å, so the values are of a face that has rearranged, and may no longer end as it was cut.", "The surface energy isn't converged with thickness: a thinner slab gives 0.65 J/m².", "Another cut of this face gives 0.63 J/m²."]}, "run_times": {"this_property": ["The learned potential PET-OMat, first guess at the structure, which DFT may not use (28 atoms): 8 s on 4 vCPUs (AMD EPYC).", "The learned potential PET-OMat, screening and relaxations of candidate slabs, 4 runs (at most 128 atoms): from 59 s (1 face) to 13 min (16 faces) on 16 vCPUs (Intel Xeon), summing to 19 min.", "r²SCAN relaxation in a fixed cell, 10 runs (cell with vacuum): from 75 s (28 atoms, 9 k-points, 10 steps) to 48 min (140 atoms, 6 k-points, 22 steps) on 16 vCPUs (AMD EPYC), summing to 2.4 h.", "r²SCAN single point, 13 runs (cell with vacuum): from 9 s (28 atoms, 16 k-points) to 4.6 min (140 atoms, 8 k-points) on 16 vCPUs (AMD EPYC), summing to 26 min.", "r²SCAN single point, 4 runs (28 atoms): from 18 s (32 k-points) to 28 s (40 k-points) on 4 vCPUs (AMD EPYC), summing to 83 s.", "r²SCAN single point with band energies, 5 runs (cell with vacuum): from 58 s (56 atoms, 16 k-points, bands at 38 k-points) to 16 min (140 atoms, 8 k-points, bands at 22 k-points) on 16 vCPUs (AMD EPYC), summing to 54 min.", "r²SCAN single point with band energies, 2 runs (28 atoms, bands at 1 k-point): 12 s (15 k-points) and 18 s (30 k-points) on 4 vCPUs (AMD EPYC).", "HSE06 single point with band energies (28 atoms, 15 k-points, bands at 5 k-points): 3.3 min on 16 vCPUs (Intel Xeon).", "HSE06 single point (28 atoms, 9 k-points, cell with vacuum): 3.5 min on 16 vCPUs (AMD EPYC).", "HSE06 single point, 3 runs (3 k-points, cell with vacuum): from 13 min (84 atoms) to 2.5 h (112 atoms) on 32 vCPUs, summing to 3.4 h.", "Together these used 173 vCPU-hours.", "These runs were for 5 cuts of its faces together."]}}